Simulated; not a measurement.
{"formula": "Mn2Co2Ir2GaSi", "space_group": "P-4m2", "property": "relaxed structure and formation energy", "method": {"name": "r²SCAN", "program": "dft", "known_error": "On magnetic metals in our tests, it missed measured formation enthalpies by 0.08 eV per atom and volumes by 2% on average. Its competing phases and elements may have used any of our builds. Put on one zero, their energies agreed within 0.13 meV per atom in nine of ten, but about one magnetic run in fifty ended in another state."}, "notes": ["A learned potential took the relaxation's first steps, and DFT finished it. No distortion of lower symmetry was looked for, except any that an order of spins or orbitals brings, so the crystal may be unstable against one.", "The values with spin–orbit coupling rest on a further run, with no atom moved and the spins started along c. All the others leave it out.", "The hull is built from a list of measured and predicted phases of these elements, in the same method. Most of those were relaxed by a learned potential and then loosely by DFT, which in a few left the potential's cell as it was.", "In our tests the cohesive energies of 22 transition metals missed by 0.4 eV per atom on average, and a compound carries its elements' errors in proportion.", "The states at the Fermi level are averaged over about 0.1 eV.", "A label such as Mn1 counts that element's sites, in the structure's order.", "Our list of phases has no other structure of this formula, so none was compared.", "r²SCAN puts the magnetic metals Cr, Fe and Co too low in energy beside many of their compounds, so one that has been made can seem unstable, most of all where that element is among its competing phases. In our tests, the formation energies of CoSb, Co₂P, Zr₂Co, HfCo₂, FeGe, FeSi and Cr₃Si lay about 0.1 to 0.2 eV per atom above measured ones, but those of Pt's alloys with Cr or Fe (CrPt₃, FePt, FePt₃ and Fe₃Pt) lay about as far below.", "r²SCAN can give a metal moments that are too large, or that the real one lacks, and can choose the wrong order."], "structure": {"cell": {"a": 4.135, "c": 5.887}, "sites": [["Mn", "1a", 0, 0, 0], ["Mn", "1c", 0.5, 0.5, 0.5], ["Co", "2g", 0, 0.5, 0.2562], ["Ir", "2g", 0, 0.5, 0.7377], ["Ga", "1b", 0.5, 0.5, 0], ["Si", "1d", 0, 0, 0.5]], "relaxed_in": "r²SCAN", "before_relaxation": {"source": "a calculated one from the Open Quantum Materials Database", "space_group": "P-4m2", "cell": {"a": 4.158, "c": 5.903}, "sites": [["Mn", "1a", 0, 0, 0], ["Mn", "1c", 0.5, 0.5, 0.5], ["Co", "2g", 0, 0.5, 0.2564], ["Ir", "2g", 0, 0.5, 0.7373], ["Ga", "1b", 0.5, 0.5, 0], ["Si", "1d", 0, 0, 0.5]]}}, "values": {"formation_energy_eV_per_atom": -0.496, "energy_above_hull_meV_per_atom": 1, "cohesive_energy_eV_per_atom": 5.2, "band_gap_eV": 0.0, "states_at_fermi_level_per_eV_per_atom": 0.32, "unenhanced_sommerfeld_coefficient_mJ_per_K2_per_mol_of_atoms": 0.76, "density_g_per_cm3": 11.71, "volume_Å3_per_atom": 12.58, "magnetic_order": "ferromagnetic", "kind_of_order_is_decided_in_this_method": true, "net_moment_μB_per_formula_unit": 9.15, "formation_energy_with_spin_orbit_eV_per_atom": -0.488, "band_gap_with_spin_orbit_eV": 0.0, "states_at_fermi_level_with_spin_orbit_per_eV_per_atom": 0.32, "dimensions_of_bonding": 3, "is_polar": false, "nearest_neighbours_Å": {"Ir–Si": 2.5, "Mn–Ir": 2.5, "Mn–Co": 2.52, "Co–Ga": 2.56}, "neighbours": {"Mn1": "4 Co at 2.56 Å, 4 Ir at 2.58 Å, 4 Ga at 2.92 Å and 2 Si at 2.94 Å", "Mn2": "4 Ir at 2.50 Å, 4 Co at 2.52 Å, 4 Si at 2.92 Å and 2 Ga at 2.94 Å", "Co": "4 Mn (2 at 2.52 and 2 at 2.56 Å), 2 Si at 2.52 Å, 2 Ga at 2.56 Å and 5 Ir (1 at 2.83 and 4 at 2.92 Å)", "Ir": "4 Mn (2 at 2.50 and 2 at 2.58 Å), 2 Si at 2.50 Å, 2 Ga at 2.58 Å and 5 Co (1 at 2.83 and 4 at 2.92 Å)", "Ga": "4 Co at 2.56 Å, 4 Ir at 2.58 Å and 6 Mn (4 at 2.92 and 2 at 2.94 Å)", "Si": "4 Ir at 2.50 Å, 4 Co at 2.52 Å and 6 Mn (4 at 2.92 and 2 at 2.94 Å)"}, "lowest_mixture_of_other_formulas": [{"formula": "Co2MnSi", "space_group": "Fm-3m", "share_of_atoms": 0.5, "formation_energy_eV_per_atom": -0.49, "structure_is_from": "the Materials Project"}, {"formula": "Ir2MnGa", "space_group": "Fm-3m", "share_of_atoms": 0.5, "formation_energy_eV_per_atom": -0.503, "structure_is_from": "the Materials Project"}], "energy_above_that_mixture_meV_per_atom": 1}, "notes_on_the_results": {"notes": ["The formation energy is relative to antiferromagnetic δ-Mn (lower in r²SCAN than its usual form), ferromagnetic fcc Co (lower in r²SCAN than its usual form), fcc Ir, α-Ga and diamond Si."]}, "run_times": {"relaxation_and_ground_state": ["The learned potential PET-OMat, first guess at the structure, which DFT may not use (8 atoms): 7 s on 4 vCPUs (AMD EPYC).", "r²SCAN single point, 8 runs (spin-polarised): from 7 s (8 atoms, 96 k-points) to 30 s (8 atoms, 864 k-points) on 4 vCPUs (Intel Xeon), summing to 2.2 min.", "r²SCAN single point, 8 runs (16 atoms, spin-polarised): from 7 s (150 k-points, light settings) to 55 s (420 k-points) on 16 vCPUs, summing to 3.5 min.", "r²SCAN relaxation, 5 runs (spin-polarised): from 12 s (8 atoms, 392 k-points, 4 steps) to 87 s (16 atoms, 224 k-points, 10 steps) on 16 vCPUs, summing to 3.4 min.", "r²SCAN single point with band energies (8 atoms, 864 k-points, bands at 207 k-points, spin-polarised): 15 s on 16 vCPUs (AMD EPYC).", "r²SCAN single point with density of states (8 atoms, 245 k-points, 1,960-point k-mesh for the density of states, spin-polarised): 15 s on 16 vCPUs (Intel Xeon).", "r²SCAN+SOC single point with density of states (8 atoms, 245 k-points, 1,960-point k-mesh for the density of states): 21 s on 16 vCPUs (AMD EPYC).", "Together these used 2.2 vCPU-hours."]}}